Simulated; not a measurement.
{"formula": "Ta2Nb5Sn", "space_group": "I4/mmm", "property": "relaxed structure and formation energy", "method": {"name": "r²SCAN", "program": "dft", "known_error": "On alloys and other crystals with few anions or none in our tests, it missed measured formation enthalpies by 0.05 eV per atom and volumes by 1.5% on average. Its competing phases and elements may have used any of our builds. Put on one zero, their energies agreed within 0.13 meV per atom in nine of ten, but about one magnetic run in fifty ended in another state."}, "notes": ["A learned potential took the relaxation's first steps, and DFT finished it. No distortion of lower symmetry was looked for, except any that an order of spins or orbitals brings, so the crystal may be unstable against one.", "The values with spin–orbit coupling rest on a further run, with no atom moved. All the others leave it out.", "The hull is built from a list of measured and predicted phases of these elements, in the same method. Most of those were relaxed by a learned potential and then loosely by DFT, which in a few left the potential's cell as it was.", "In our tests the cohesive energies of 22 transition metals missed by 0.4 eV per atom on average, and a compound carries its elements' errors in proportion.", "The states at the Fermi level are averaged over about 0.1 eV.", "A label such as Nb1 counts that element's sites, in the structure's order.", "The formation energy is relative to bcc Ta, bcc Nb and grey Sn.", "Our list of phases has no other structure of this formula, so none was compared.", "r²SCAN puts grey tin, the reference for Sn, about 0.1 eV per atom too far below white tin, the metal (against the real difference in Mehl et al., arXiv:2010.07168). So a metal's formation energy can be about 0.1 eV too high for each Sn atom, as our fit to measured intermetallics also finds, with a wide scatter. That changes its energy above the hull only where elemental Sn is a competing phase."], "structure": {"cell": {"a": 4.69, "c": 13.462}, "sites": [["Ta", "4e", 0, 0, 0.247], ["Nb", "2a", 0, 0, 0], ["Nb", "8g", 0, 0.5, 0.131], ["Sn", "2b", 0, 0, 0.5]], "relaxed_in": "r²SCAN", "before_relaxation": {"source": "a calculated one from the Alexandria database", "space_group": "I4/mmm", "cell": {"a": 4.701, "c": 13.554}, "sites": [["Ta", "4e", 0, 0, 0.2469], ["Nb", "2a", 0, 0, 0], ["Nb", "8g", 0, 0.5, 0.1309], ["Sn", "2b", 0, 0, 0.5]]}}, "values": {"formation_energy_eV_per_atom": -0.054, "energy_above_hull_meV_per_atom": 89, "cohesive_energy_eV_per_atom": 6.47, "band_gap_eV": 0.0, "states_at_fermi_level_per_eV_per_atom": 1.08, "unenhanced_sommerfeld_coefficient_mJ_per_K2_per_mol_of_atoms": 2.56, "density_g_per_cm3": 10.6, "volume_Å3_per_atom": 18.51, "magnetic_order": "none", "formation_energy_with_spin_orbit_eV_per_atom": -0.057, "band_gap_with_spin_orbit_eV": 0.0, "states_at_fermi_level_with_spin_orbit_per_eV_per_atom": 1.06, "dimensions_of_bonding": 3, "is_polar": false, "nearest_neighbours_Å": {"Ta–Nb": 2.82, "Nb–Nb": 2.93, "Nb–Sn": 2.93}, "neighbours": {"Ta": "9 Nb (4 at 2.82, 4 at 2.86 and 1 at 3.33 Å), 4 Ta at 3.32 Å and 1 Sn at 3.41 Å", "Nb1": "8 Nb at 2.93 Å, 4 Sn at 3.32 Å and 2 Ta at 3.33 Å", "Nb2": "4 Ta (2 at 2.82 and 2 at 2.86 Å), 8 Nb at 2.93 to 3.53 Å and 2 Sn at 2.93 Å", "Sn": "12 Nb (8 at 2.93 and 4 at 3.32 Å) and 2 Ta at 3.41 Å"}, "lowest_mixture_of_other_formulas": [{"formula": "TaNb6Sn", "space_group": "Pm-3", "share_of_atoms": 0.5, "formation_energy_eV_per_atom": -0.15, "structure_is_from": "OQMD"}, {"formula": "TaNb12Sn3", "space_group": "Pmmm", "share_of_atoms": 0.333, "formation_energy_eV_per_atom": -0.199, "structure_is_from": "Alexandria"}, {"formula": "Ta", "space_group": "P-42_1m", "share_of_atoms": 0.167, "formation_energy_eV_per_atom": -0.01, "lies_below_the_elements_reference": true, "structure_is_from": "the Materials Project"}], "energy_above_that_mixture_meV_per_atom": 89}, "notes_on_the_results": {"notes": ["No lower state came from starting with parallel or opposed spins."]}, "run_times": {"relaxation_and_ground_state": ["The learned potential PET-MAD, first guess at the structure, which DFT may not use (8 atoms): 11 s on 4 vCPUs (Intel Xeon).", "r²SCAN single point, 17 runs: from 6 s (8 atoms, 243 k-points, light settings) to 27 s (16 atoms, 128 k-points, spin-polarised, light settings) on 4 vCPUs (AMD EPYC), summing to 3.4 min.", "r²SCAN relaxation (8 atoms, 243 k-points, 5 steps): 13 s on 4 vCPUs (AMD EPYC).", "r²SCAN relaxation (8 atoms, 576 k-points, 4 steps): 10 s on 16 vCPUs (AMD EPYC).", "r²SCAN single point with band energies (8 atoms, 288 k-points, bands at 153 k-points): 14 s on 4 vCPUs (AMD EPYC).", "r²SCAN single point with density of states (8 atoms, 147 k-points, 1,176-point k-mesh for the density of states): 13 s on 4 vCPUs (AMD EPYC).", "r²SCAN+SOC single point with density of states (8 atoms, 147 k-points, 1,176-point k-mesh for the density of states): 13 s on 16 vCPUs (AMD EPYC).", "Together these used 23 vCPU-minutes."]}}